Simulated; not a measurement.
{"formula": "Mn2RuPt9", "space_group": "P4/mmm", "property": "orbital make-up of the electronic states", "method": {"name": "r²SCAN, with Löwdin's projections of the states", "program": "our DFT code", "known_error": "In our tests on 61 crystals, our DFT code and VASP agreed within 0.05 eV on a centre and 1 point on a share nine times in ten, but another choice of orbitals often changes a share by 10 to 60% of itself, and typically moves a centre by 0.1 eV, or by 0.3 for an early metal's d and 0.7 for a metal's p."}, "notes": ["Our DFT code projects the states on free atoms' orbitals, made orthogonal by Löwdin's method, and our own script averages over energy, so counts and shares are approximate.", "A shell's centre is the mean energy of the middle 80% of its filled states, over all its element's atoms, and its marks are the means around their 10% and 90% points. Its count includes its share of the bonds, so a formally empty shell has one too.", "Energies are from the Fermi level, and states are counted down to −12 eV. A shell may have gaps between its marks, so its centre is a mean and needn't be a level. Weight in a distant band can pull a mark far out, and the centre too.", "Densities of states are of both spins, and are converged to about 5%, except beside narrow peaks and in dips. Those at the Fermi level are averaged over about 0.1 eV, so beside a steep edge they take in its tail.", "The rest of the states lies in shells that aren't named, such as most elements' outer s, or in no orbital, as between the atoms. Most metals' empty p shells aren't projected on, so their neighbours' counts and shares take in part of that weight.", "These states are calculated without spin–orbit coupling, which would split Pt 5d.", "The remaining notes are on the crystal's structure and ground state.", "The magnetic orders were compared without spin–orbit coupling, which is strong on Ru, and can change which is lowest.", "r²SCAN can give a metal moments that are too large, or that the real one lacks, and can choose the wrong order."], "structure": {"cell": {"a": 3.918, "c": 11.787}, "sites": [["Mn", "2g", 0, 0, 0.3362], ["Ru", "1a", 0, 0, 0], ["Pt", "1c", 0.5, 0.5, 0], ["Pt", "2e", 0, 0.5, 0.5], ["Pt", "2h", 0.5, 0.5, 0.3338], ["Pt", "4i", 0, 0.5, 0.1669]], "relaxed_in": "r²SCAN", "starting_structure": "a calculated one from the Alexandria database"}, "values": {"filled_shells": {"Mn 3d": {"electrons_per_atom": 5.5, "centre_eV": -2.88, "lower_mark_eV": -5.2, "upper_mark_eV": -1.0}, "Ru 4d": {"electrons_per_atom": 7.0, "centre_eV": -3.22, "lower_mark_eV": -6.2, "upper_mark_eV": -0.6}, "Pt 5d": {"electrons_per_atom": 9.0, "centre_eV": -3.51, "lower_mark_eV": -6.0, "upper_mark_eV": -0.9}}, "states_at_the_fermi_level_per_eV_per_atom": 0.67, "mean_states_per_eV_per_atom_in_ranges_from_the_fermi_level": {"−1.5 to 0 eV": 1.06, "−0.3 to 0 eV": 0.72, "0 to 0.3 eV": 0.63, "0 to 1.5 eV": 0.53}, "shares_at_the_fermi_level_percent": {"Pt 5d": 79, "Ru 4d": 10, "Mn 3d": 3, "the rest": 8}, "states_at_the_fermi_level_per_eV_per_atom_of_its_element": {"Mn 3d": 0.11, "Ru 4d": 0.84, "Pt 5d": 0.71}}, "ground_state": {"method": "r²SCAN", "program": "our DFT code", "energy_above_hull_meV_per_atom": 24, "magnetic_order": "ferromagnetic"}, "notes_on_the_results": {"notes": ["Within 1.5 eV of the Fermi level the density of states, per eV and atom and averaged over about 0.1 eV, is highest (1.39) at −0.95 eV. Within 1.5 eV of the Fermi level it is lowest (0.22) at the upper end of that range."]}, "run_times": {"this_property": ["Our DFT code, r²SCAN single point with density of states (12 atoms, 243 k-points, 1,734-point k-mesh for the density of states, spin-polarised): 74 s on 16 vCPUs (Intel Xeon)."]}}